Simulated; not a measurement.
{"formula": "Hg2CrTa2Se6", "space_group": "C2/m", "property": "Bader charges", "method": {"name": "r²SCAN+rVV10, with Bader's analysis of the density", "program": "our DFT code", "known_error": "In our tests on over 100 crystals, our DFT code's and VASP's mean charges of an element differed by 0.01 e in the median, and by about 0.3 e at most, in perchlorates, where our DFT code's match a calculation with all the electrons."}, "notes": ["A Bader charge is not an oxidation state: in a salt it's usually smaller, and in an alloy it also counts how the atoms share the space.", "Our own script averages the atoms' charges, and gives any maximum of the density on a bond between two like atoms of a non-metal or metalloid to those atoms.", "Electrons between the atoms, as in an electride, count as an atom's unless the density has a maximum there.", "The values leave out spin–orbit coupling.", "The remaining notes are on the crystal's structure and ground state.", "Without a U, r²SCAN+rVV10 can turn an insulating sulfide or selenide with moments into a metal, as r²SCAN did GaV₄S₈ in our tests, though most such metals had no gap in HSE06 either.", "r²SCAN+rVV10 can give a metal moments that are too large, or that the real one lacks, and can choose the wrong order."], "caution": "The crystal's structure or ground state is in some doubt; see the notes after the results.", "structure": {"cell": {"a": 6.072, "b": 10.513, "c": 9.114, "beta": 104.7}, "sites": [["Hg", "4g", 0, 0.1789, 0], ["Cr", "2c", 0, 0, 0.5], ["Ta", "4h", 0, 0.3331, 0.5], ["Se", "4i", 0.2583, 0, 0.3218], ["Se", "8j", 0.2313, 0.163, 0.6788]], "relaxed_in": "r²SCAN+rVV10", "starting_structure": "a calculated one from the Alexandria database"}, "values": {"mean_charges_e": {"Hg": 0.06, "Cr": 1.19, "Ta": 1.83, "Se": -0.83}, "mean_basin_volumes_Å3": {"Hg": 36.0, "Cr": 10.3, "Ta": 13.2, "Se": 27.4}}, "ground_state": {"method": "r²SCAN+rVV10", "program": "our DFT code", "energy_above_hull_meV_per_atom": 84, "magnetic_order": "ferromagnetic", "kind_of_order_is_decided_in_this_method": false}, "notes_on_the_results": {"notes": ["The basins leave out 3% of the cell, where the density is under 0.001 electrons per bohr³.", "The remaining notes are on the crystal's structure and ground state.", "The crystal's strongest bonds, judged by their lengths, formed layers before its relaxation, and now form a three-dimensional network.", "The magnetic order is undecided, since the lowest states are too close to rank with confidence."]}, "run_times": {"this_property": ["Our DFT code, r²SCAN+rVV10 single point with Bader charges (11 atoms, 336 k-points, spin-polarised): 54 s on 16 vCPUs (AMD EPYC)."]}}